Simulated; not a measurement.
{"formula": "Rb2AuSb", "space_group": "Cmcm", "property": "Mössbauer parameters", "of": {"nucleus": "197Au"}, "method": {"name": "r²SCAN+rVV10", "program": "dft", "known_error": "Those of linear gold(I) were 11 to 38% too small, and those of square-planar gold(III) up to 1.9 mm/s off, most of all where the measured one is near zero."}, "notes": ["Spin–orbit coupling is left out, which can move the gradients at and beside Au and Sb. In our tests it moved some heavy elements' by next to nothing, and Bi's in Bi₂Se₃ by over half.", "The line was fitted to shifts from −1.47 to +2.45 mm/s, so one outside that range may be further off.", "The remaining notes are on the crystal's structure and ground state.", "The gap in r²SCAN+rVV10 is typically 20 to 30% too narrow, by our tests."], "values": {"sites": {"Au": {"isomer_shift_mm_per_s": null, "quadrupole_splitting_mm_per_s": -5.28, "Vzz_1e21_V_per_m2": -49.7, "asymmetry": 0.07, "Vzz_axis": "towards a neighbouring Sb"}}}, "structure": {"cell": {"a": 10.894, "b": 7.925, "c": 6.774}, "sites": [["Rb", "8g", 0.1677, 0.3284, 0.25], ["Au", "4a", 0, 0, 0], ["Sb", "4c", 0, 0.742, 0.25]], "relaxed_in": "r²SCAN+rVV10", "starting_structure": "a calculated one, made by putting other elements into a structure from the Materials Project or the Crystallography Open Database and relaxing it with the learned potential PET-OMat"}, "ground_state": {"method": "r²SCAN+rVV10", "program": "dft", "energy_above_hull_meV_per_atom": 0, "magnetic_order": "none"}, "notes_on_the_results": {"notes": ["The parameters are for atoms at rest. Velocities are for the γ ray of 77.3 keV. The splitting has the sign of eQVzz, for the ground level's tabulated quadrupole moment Q of +547 mb (Stone, IAEA, INDC(NDS)-0833, 2021).", "At Au the isomer shift comes out as +3.77 mm/s.", "By Löwdin's projections in the DFT code, Au's d orbitals hold 9.80 electrons, and dxy + dx²−y² − (dxz + dyz)/2 − dz² is +0.15, with z along the axis of Vzz. These counts move charge from anions to cations, so they compare only between sites with like neighbours, and to about 0.03 electron. A positive imbalance makes Vzz more positive, but uneven p orbitals, which aren't counted, often outweigh it.", "The isomer shift is against a source in Pt, from the density at the nucleus by a straight line that is fitted to the measured shifts of 12 sites. It misses those by nearly a fifth of their range, so the shift isn't given as a value."]}, "run_times": {"this_property": ["r²SCAN+rVV10 single point with electric field gradients (8 atoms, 144 k-points): 17 s on 4 vCPUs (Intel Xeon).", "r²SCAN+rVV10 single point (8 atoms, 144 k-points): 15 s on 4 vCPUs (AMD EPYC).", "Together these used 2.1 vCPU-minutes."]}}